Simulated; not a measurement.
{"material": "amorphous SiO₂/largely crystalline HfO₂ with an oxide layer of Be", "family": "dipole layers between amorphous silica and largely crystalline hafnia", "design": {"dopant": "Be", "codopant": null, "share": 50}, "added_cations_1e14_per_cm2": {"Be": 7.26}, "method": "Learned potentials made this structure. NEP89 quenched the two films, and PET-MAD relaxed them, and then, with every mass set to 25 u, melted the middle of the stack at 5000 K, held it at 3200 K for 4.5 ps, cooled it to 1400 K in 9 ps and then to 100 K, and relaxed it. r²SCAN at 500 eV (PAW, Γ point, dipole correction) then relaxed it for up to 12 steps, towards 0.12 eV/Å. Atoms tagged 0 stayed where the potentials put them, and those tagged 2 moved as one body. The undoped stacks' and crystalline oxides' values were calculated beforehand in the DFT code, with the same PAW files. A threshold shift is the vacuum step of a blank, which is the same stack with a layer of HfO₂, less this stack's.", "check_against_measurements": "This method missed its check: for six elements, differences between mean shifts were 0.32 V off, where 0.25 was allowed and predicting no change gives 0.44. That supports a large change's direction, and not its size. The other quantities are unchecked. No measured shift was compared for Be.", "limits": "There is no silicon channel, gate metal or fixed charge, and the layer was put at the interface by hand. The potentials have no explicit long-range electrostatics. PET-MAD's energies favour large dipoles more than r²SCAN's do, so it probably exaggerates differences between layers. The slab's free faces can set its gap. The melt's height is fixed by an assumed volume for each oxide, which the added thickness mostly repeats.", "note": "This is one small glass. Its step scatters from glass to glass by 0.6 to 1.2 V, depending on the layer, so only the mean of many is a prediction. A state's shares are as the DFT code divides it among the atoms, and another division would give other shares.", "zero_of_the_shifts": "The blank only adds HfO₂ to HfO₂, which should shift nothing, yet its vacuum step lies 0.26 ± 0.05 V from that of the stack with no layer, for an unknown cause. So the zero of these shifts is unsure by about that much, and those from the blank were mostly more negative than the measured ones.", "threshold_shift_of_all_cells_V": {"mean": 0.151, "standard_error": 0.078, "cells": 127, "mean_from_the_stack_with_no_layer": 0.411}, "r2SCAN": {"vacuum_step_hafnia_less_silica_eV": -2.164, "slab_gap_eV": 3.893, "highest_filled_state_shares": {"O": 0.95, "Si": 0.03, "Hf": 0.01, "Be": 0.02}, "lowest_empty_state_shares": {"O": 0.4, "Si": 0.0, "Hf": 0.59, "Be": 0.01}, "threshold_shift_V": 1.137, "largest_force_left_eV_per_angstrom": 0.105, "dopants": {"Be": {"effective_coordination_number": 3.54, "oxygen_bond_angstrom": 1.631, "share_of_its_oxygens_on_Si": 0.32, "share_of_its_oxygens_on_Hf": 0.73}}, "Si_O_Si_bridges": 42, "oxygens_on_one_Si": 13, "O_O_bonds": 0}, "structure_from_the_learned_potentials": {"cell_angstrom": [10.5, 10.5, 27.0], "elements": "O Si O Si O O O O O O Si O Si O O O O Si O Si O O O Si O O Si O O O O Si Si Si O O Si O Si O O O O O O O Si Si Si O Si O Si Si O Si O O O O Si O Si Si O O O O O O Si O O Hf O O O O O O O Hf O O Hf O O Hf Hf Hf Hf O O O O O Hf O O O O O Hf O Hf Hf Hf O Hf O Hf Hf O O O Hf O Hf Hf O O O O Hf O O O O O O Hf O O Hf O O Hf O O Hf Hf O O O Be Be O Be Be Be O O Be O O O Be Be O O", "tags": "1000110001011011010110111001100111110001110011100010011110000100000001001121121222111222111222112121122121211221121121122122122221122211211222111111111111111111", "positions_angstrom": [[2.436, 2.723, 12.228], [8.499, 0.38, 6.228], [6.005, 5.307, 7.82], [9.253, 5.872, 6.763], [4.86, 2.124, 11.24], [6.731, 3.454, 9.857], [2.183, 1.842, 8.008], [8.112, 10.235, 7.671], [0.698, 2.908, 6.088], [6.312, 8.962, 9.22], [9.8, 2.844, 6.935], [9.331, 5.006, 9.848], [0.997, 2.124, 9.15], [5.594, 0.103, 7.201], [4.365, 4.604, 12.057], [7.23, 7.638, 14.325], [1.512, 9.627, 7.677], [6.445, 7.83, 10.412], [10.091, 1.973, 8.272], [8.864, 6.5, 9.557], [4.376, 4.439, 9.472], [7.318, 10.379, 5.216], [6.611, 0.947, 9.588], [4.226, 5.504, 10.684], [7.298, 2.002, 12.067], [7.854, 5.862, 5.93], [1.434, 7.113, 5.913], [0.365, 5.597, 11.823], [2.836, 8.502, 9.638], [1.994, 0.681, 5.648], [9.397, 4.352, 7.301], [10.49, 7.164, 11.804], [1.689, 1.289, 11.904], [4.029, 3.03, 12.283], [9.656, 7.622, 13.154], [3.68, 8.124, 12.314], [5.011, 2.874, 6.013], [5.503, 6.865, 5.712], [4.252, 7.87, 5.72], [7.325, 6.599, 9.861], [1.297, 8.095, 11.756], [1.272, 1.065, 10.356], [9.069, 6.907, 8.026], [4.816, 9.271, 5.004], [9.656, 7.555, 10.49], [2.738, 6.141, 10.709], [1.709, 4.17, 16.965], [2.5, 8.381, 8.069], [2.096, 2.129, 6.404], [8.59, 2.023, 6.205], [2.728, 7.725, 11.06], [5.71, 4.23, 5.432], [5.738, 3.947, 8.696], [10.287, 4.314, 10.951], [0.437, 1.056, 12.89], [6.442, 2.078, 10.732], [0.894, 3.533, 9.988], [1.685, 7.072, 7.533], [0.053, 6.23, 5.795], [9.991, 10.393, 5.922], [1.025, 9.971, 6.147], [5.088, 6.884, 10.598], [6.66, 10.376, 8.383], [6.28, 5.552, 6.219], [3.852, 8.416, 7.187], [5.303, 1.534, 5.131], [3.381, 3.003, 5.979], [5.571, 2.79, 7.557], [1.128, 8.597, 5.318], [4.507, 2.726, 13.891], [5.718, 0.02, 5.578], [2.946, 6.941, 5.228], [1.297, 8.955, 14.472], [7.316, 5.692, 14.786], [6.432, 9.211, 20.176], [2.822, 0.248, 12.376], [8.278, 0.39, 18.329], [6.429, 3.964, 20.177], [2.977, 5.359, 16.616], [8.182, 3.638, 21.988], [8.182, 8.889, 21.989], [4.68, 5.078, 20.471], [3.108, 3.102, 16.236], [0.606, 4.176, 15.825], [10.001, 1.443, 17.826], [9.93, 9.212, 20.172], [1.188, 1.196, 21.935], [8.18, 10.327, 20.462], [9.555, 0.831, 14.191], [3.009, 1.416, 17.681], [9.664, 6.675, 17.669], [9.934, 1.237, 19.981], [4.682, 1.196, 21.935], [2.928, 3.965, 20.178], [8.937, 2.818, 16.818], [10.194, 7.855, 15.94], [4.682, 10.326, 20.463], [5.018, 2.3, 17.635], [1.179, 3.636, 21.996], [1.004, 7.825, 18.039], [4.663, 7.715, 18.309], [6.431, 6.488, 19.986], [2.93, 7.742, 21.567], [8.33, 9.853, 13.769], [2.93, 2.489, 21.563], [4.843, 4.19, 16.763], [9.931, 2.491, 21.563], [1.182, 5.239, 18.224], [1.129, 9.234, 16.545], [1.176, 8.889, 21.99], [1.181, 5.076, 20.47], [6.677, 9.535, 14.981], [7.094, 8.371, 11.774], [2.933, 1.242, 19.975], [1.343, 2.705, 17.849], [2.819, 6.891, 17.95], [4.677, 3.636, 21.991], [6.519, 6.856, 17.995], [3.154, 9.399, 13.672], [9.934, 3.961, 20.176], [8.174, 1.199, 21.933], [6.02, 9.276, 16.867], [1.187, 6.448, 21.939], [1.18, 10.328, 20.462], [7.086, 0.951, 15.884], [2.935, 6.492, 19.983], [2.929, 9.216, 20.181], [9.93, 6.488, 19.986], [8.183, 6.448, 21.941], [8.18, 7.921, 17.796], [6.349, 0.688, 17.762], [6.429, 1.238, 19.977], [4.682, 8.886, 21.989], [6.432, 7.74, 21.567], [8.578, 2.512, 14.322], [8.1, 5.449, 18.389], [9.931, 7.744, 21.565], [4.887, 5.152, 18.421], [4.439, 10.422, 18.304], [6.429, 2.491, 21.561], [8.183, 5.078, 20.468], [4.681, 6.445, 21.945], [3.072, 8.585, 16.656], [1.27, 0.137, 18.165], [10.491, 8.034, 14.443], [7.718, 2.46, 15.693], [2.963, 0.732, 15.728], [3.446, 2.067, 15.06], [9.622, 4.052, 16.061], [4.482, 9.013, 17.439], [9.494, 3.422, 11.975], [6.438, 3.525, 15.58], [6.035, 3.345, 14.063], [8.9, 5.441, 15.905], [7.001, 4.349, 13.334], [4.977, 9.84, 14.235], [8.051, 8.328, 12.983], [8.186, 3.125, 12.729], [5.919, 5.982, 16.195], [10.276, 0.396, 16.052]]}, "structure_after_r2SCAN": {"cell_angstrom": [10.5, 10.5, 27.0], "elements": "O Si O Si O O O O O O Si O Si O O O O Si O Si O O O Si O O Si O O O O Si Si Si O O Si O Si O O O O O O O Si Si Si O Si O Si Si O Si O O O O Si O Si Si O O O O O O Si O O Hf O O O O O O O Hf O O Hf O O Hf Hf Hf Hf O O O O O Hf O O O O O Hf O Hf Hf Hf O Hf O Hf Hf O O O Hf O Hf Hf O O O O Hf O O O O O O Hf O O Hf O O Hf O O Hf Hf O O O Be Be O Be Be Be O O Be O O O Be Be O O", "tags": "1000110001011011010110111001100111110001110011100010011110000100000001001121121222111222111222112121122121211221121121122122122221122211211222111111111111111111", "positions_angstrom": [[2.374, 2.688, 12.112], [8.499, 0.38, 6.228], [6.005, 5.307, 7.82], [9.253, 5.872, 6.763], [4.748, 2.1, 11.064], [6.709, 3.434, 9.876], [2.183, 1.842, 8.008], [8.112, 10.235, 7.671], [0.698, 2.908, 6.088], [6.278, 8.944, 9.151], [9.8, 2.844, 6.935], [9.262, 4.941, 9.78], [0.999, 2.102, 9.111], [5.594, 0.103, 7.201], [4.337, 4.581, 11.974], [7.289, 7.606, 14.115], [1.512, 9.627, 7.677], [6.4, 7.809, 10.328], [10.091, 1.973, 8.272], [8.79, 6.433, 9.515], [4.355, 4.432, 9.419], [7.318, 10.379, 5.216], [6.677, 0.902, 9.663], [4.187, 5.503, 10.614], [7.018, 2.137, 12.238], [7.854, 5.862, 5.93], [1.434, 7.113, 5.913], [0.307, 5.457, 11.752], [2.853, 8.5, 9.634], [1.994, 0.681, 5.648], [9.397, 4.352, 7.301], [10.475, 7.034, 11.69], [1.687, 1.218, 11.828], [3.952, 3.01, 12.143], [9.618, 7.471, 13.019], [3.594, 8.026, 12.347], [5.011, 2.874, 6.013], [5.503, 6.865, 5.712], [4.252, 7.87, 5.72], [7.251, 6.539, 9.81], [1.233, 8.004, 11.627], [1.203, 1.028, 10.304], [9.069, 6.907, 8.026], [4.816, 9.271, 5.004], [9.59, 7.471, 10.44], [2.695, 6.109, 10.64], [1.738, 3.976, 16.504], [2.5, 8.381, 8.069], [2.096, 2.129, 6.404], [8.59, 2.023, 6.205], [2.708, 7.69, 11.034], [5.71, 4.23, 5.432], [5.738, 3.947, 8.696], [10.285, 4.22, 10.793], [0.468, 1.011, 12.851], [6.351, 2.071, 10.727], [0.959, 3.556, 9.856], [1.685, 7.072, 7.533], [0.053, 6.23, 5.795], [9.991, 10.393, 5.922], [1.025, 9.971, 6.147], [5.029, 6.895, 10.552], [6.66, 10.376, 8.383], [6.28, 5.552, 6.219], [3.852, 8.416, 7.187], [5.303, 1.534, 5.131], [3.381, 3.003, 5.979], [5.571, 2.79, 7.557], [1.128, 8.597, 5.318], [4.516, 2.655, 13.672], [5.718, 0.02, 5.578], [2.946, 6.941, 5.228], [1.245, 8.904, 14.232], [7.438, 5.643, 14.465], [6.479, 9.034, 19.763], [2.814, 0.174, 12.27], [8.321, 0.228, 17.952], [6.477, 3.787, 19.764], [2.993, 5.209, 16.109], [8.23, 3.461, 21.575], [8.229, 8.713, 21.576], [4.727, 4.902, 20.058], [3.132, 2.933, 15.936], [0.677, 3.846, 15.335], [10.049, 1.358, 17.488], [9.978, 9.036, 19.76], [1.236, 1.019, 21.523], [8.228, 10.15, 20.05], [9.531, 0.834, 14.046], [3.062, 1.276, 17.34], [9.735, 6.445, 17.291], [9.981, 1.061, 19.569], [4.73, 1.019, 21.522], [2.975, 3.788, 19.765], [8.96, 2.712, 16.556], [10.201, 7.726, 15.691], [4.729, 10.149, 20.051], [5.108, 2.172, 17.191], [1.226, 3.459, 21.583], [1.148, 7.603, 17.696], [4.738, 7.6, 17.889], [6.478, 6.312, 19.573], [2.978, 7.565, 21.155], [8.453, 9.81, 13.455], [2.978, 2.312, 21.15], [4.894, 4.056, 16.287], [9.978, 2.315, 21.151], [1.22, 5.043, 17.766], [1.161, 9.067, 16.282], [1.224, 8.712, 21.577], [1.228, 4.9, 20.058], [6.739, 9.512, 14.582], [7.086, 8.373, 11.655], [2.981, 1.065, 19.563], [1.375, 2.537, 17.486], [2.951, 6.682, 17.505], [4.724, 3.459, 21.579], [6.595, 6.728, 17.605], [3.182, 9.402, 13.661], [9.981, 3.784, 19.764], [8.221, 1.022, 21.52], [6.088, 9.209, 16.457], [1.234, 6.272, 21.527], [1.227, 10.152, 20.05], [7.277, 0.895, 15.48], [2.983, 6.315, 19.57], [2.977, 9.04, 19.768], [9.978, 6.311, 19.573], [8.23, 6.271, 21.528], [8.26, 7.74, 17.468], [6.432, 0.575, 17.355], [6.476, 1.062, 19.564], [4.729, 8.709, 21.576], [6.479, 7.563, 21.155], [8.813, 2.725, 14.155], [8.123, 5.266, 17.979], [9.978, 7.567, 21.152], [4.815, 4.995, 17.985], [4.498, 10.286, 17.904], [6.476, 2.314, 21.148], [8.23, 4.901, 20.055], [4.728, 6.269, 21.532], [3.16, 8.454, 16.187], [1.355, -0.025, 17.834], [10.477, 7.978, 14.219], [7.774, 2.466, 15.422], [3.013, 0.58, 15.362], [3.495, 1.934, 14.733], [9.654, 3.764, 15.399], [4.558, 8.894, 17.023], [9.492, 3.16, 11.657], [6.533, 3.435, 15.124], [6.262, 3.152, 13.506], [9.043, 5.275, 15.518], [7.2, 4.434, 12.946], [5.072, 9.928, 13.863], [8.132, 8.264, 12.777], [8.277, 3.219, 12.561], [5.987, 5.851, 15.837], [10.313, 0.256, 15.794]]}, "run_times": ["melt and quench of 2 cells with the learned potential PET-MAD, 64 runs (160 atoms): 2,552 to 5,423 s each on 4 vCPUs (AMD EPYC, Intel Xeon).", "r²SCAN relaxation, 127 runs (160 atoms): 100 to 763 s each on 16 vCPUs (AMD EPYC, Intel Xeon).", "HSE06 single point, 4 runs (160 atoms): 381 to 795 s each on 16 vCPUs (AMD EPYC, Intel Xeon)."]}